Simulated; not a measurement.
{"formula": "CrNbTe4", "space_group": "P2/m", "property": "band gap", "method": {"name": "HSE06, without phonons or spin–orbit coupling", "program": "dft", "known_error": "In our tests HSE06 left no gap in two magnets that are measured to have one of about 1 eV or more."}, "notes": ["The calculation keeps the crystal's symmetry, so it could miss a gap that needs orbitals or charges to order, or atoms to pair.", "The remaining notes are on the crystal's structure and ground state.", "r²SCAN+rVV10 can give a metal moments that are too large, or that the real one lacks, and can choose the wrong order."], "values": {"band_gap_eV": 0.0}, "structure": {"cell": {"a": 6.457, "b": 3.751, "c": 6.807, "beta": 90.21}, "sites": [["Cr", "1a", 0, 0, 0], ["Nb", "1e", 0.5, 0.5, 0], ["Te", "2m", 0.3233, 0, 0.7423], ["Te", "2n", 0.1596, 0.5, 0.2476]], "relaxed_in": "r²SCAN+rVV10", "starting_structure": "a calculated one from the Alexandria database"}, "ground_state": {"method": "r²SCAN+rVV10", "program": "dft", "energy_above_hull_meV_per_atom": 50, "band_gap_eV": 0.0, "band_gap_with_spin_orbit_eV": 0.0, "magnetic_order": "antiferromagnetic"}, "notes_on_the_results": {"notes": ["The valence and conduction bands overlap, by at least 0.30 eV.", "The remaining notes are on the crystal's structure and ground state.", "Spin–orbit coupling takes the ground state's density of states at the Fermi level from 0.23 to 0.29 per eV per atom."]}, "run_times": {"this_property": ["HSE06 single point with band energies (12 atoms, 48 k-points, bands at 10 k-points, spin-polarised): 82 s on 16 vCPUs (AMD EPYC).", "HSE06 single point with band energies (12 atoms, 48 k-points, bands at 10 k-points, spin-polarised): 65 s on 32 vCPUs (AMD EPYC).", "PBEsol+U single point, 6 runs (12 atoms, 8 k-points, spin-polarised): 10 to 15 s each on 4 vCPUs (AMD EPYC), summing to 78 s.", "PBEsol+U search for the lowest filling of the orbitals (12 atoms, 8 k-points, spin-polarised, light settings): 3.1 min on 4 vCPUs (AMD EPYC).", "Together these used 74 vCPU-minutes."]}}